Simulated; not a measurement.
{"formula": "Bi3ScO7", "space_group": "C222_1", "property": "Seebeck coefficient against doping and temperature", "of": {"carriers": "holes"}, "method": {"name": "Boltzmann equation at a constant relaxation time, on HSE06's bands with spin–orbit coupling, as our own script fitted them to its levels and r²SCAN's", "program": "The DFT code and BoltzTraP2 26.3.1", "known_error": "In our tests on five undoped semimetals at 300 K, it had the wrong sign in two, and missed the measured coefficients by 8 to 79 μV/K, while it gave another, Fe₂VAl, a false gap of about 1 eV. In later tests with the DFT code on ScAs and WSi₂, whose bands overlap by over 1 eV, it had the right signs, and missed their small coefficients by up to 7 μV/K. In our tests on 16 doped crystals with gaps under 1 eV in r²SCAN, it missed 66 measured coefficients by 20 μV/K in the median, and nine in ten by under 70."}, "notes": ["BoltzTraP2 interpolated the bands from 318 k-points that symmetry leaves distinct, and misses further points near the edges by about 2 meV.", "The undoped values hang on the gap, and the coefficient above all on the assumption that electrons and holes have the same relaxation time.", "Each mass is that of one parabolic band with as many holes and the same conductivity or Seebeck coefficient. Those are of the holes alone, and count the undoped crystal's own among them.", "The values without an axis are for grains of all orientations side by side.", "While one sign of carrier conducts, the coefficient depends on how the relaxation time changes with energy, and not on its length. The second set of values has scattering in proportion to the density of states, which in doped crystals missed measurements by more, nearly always falling short, and sometimes had the wrong sign.", "Doping only moves the Fermi level in the static crystal's bands, which is crude at 10²¹ per cm³. Phonon drag and polarons are left out, and whether the crystal can be so doped or so heated isn't calculated."], "caution": "Some of these results are doubtful; see the notes after them.", "values": {"net_doping_per_cm3": [1e+18, 1e+19, 1e+20, 1e+21], "seebeck_coefficient_microvolt_per_K": {"300 K": [-111, 182, 128, 83], "600 K": [-87, -58, 144, 119], "900 K": [-53, -47, 19, 133]}, "seebeck_coefficient_with_scattering_by_density_of_states_microvolt_per_K": {"300 K": [-1, 173, 71, -15], "600 K": [-19, -2, 80, 18], "900 K": [-26, -23, 7, 47]}, "seebeck_coefficient_by_axis_microvolt_per_K": {"a": {"300 K": [-246, 91, 130, 97], "600 K": [-182, -161, 83, 127], "900 K": [-128, -124, -66, 125]}, "b": {"300 K": [71, 239, 122, 53], "600 K": [58, 82, 172, 83], "900 K": [54, 59, 102, 101]}, "c": {"300 K": [191, 274, 137, 92], "600 K": [151, 173, 235, 143], "900 K": [147, 153, 197, 174]}}, "conductivity_over_relaxation_time_1e18_per_ohm_m_s": {"300 K": [0.25, 0.35, 2.6, 19], "600 K": [2.2, 2.1, 2.8, 16], "900 K": [5.6, 5.5, 5.4, 14]}, "conductivity_over_relaxation_time_by_axis_1e18_per_ohm_m_s": {"a": {"300 K": [0.46, 0.45, 3.0, 27], "600 K": [4.3, 4.0, 3.8, 22], "900 K": [11, 11, 9.7, 20]}, "b": {"300 K": [0.2, 0.39, 3.2, 17], "600 K": [1.5, 1.5, 2.7, 13], "900 K": [3.3, 3.3, 3.7, 11]}, "c": {"300 K": [0.084, 0.2, 1.8, 14], "600 K": [0.8, 0.84, 1.8, 13], "900 K": [2.4, 2.4, 2.9, 12]}}, "undoped_seebeck_coefficient_microvolt_per_K": {"300 K": -157, "600 K": -90, "900 K": -54}, "undoped_seebeck_coefficient_with_scattering_by_density_of_states_microvolt_per_K": {"300 K": -42, "600 K": -21, "900 K": -27}, "undoped_seebeck_coefficient_by_axis_microvolt_per_K": {"a": {"300 K": -276, "600 K": -184, "900 K": -129}, "b": {"300 K": 24, "600 K": 56, "900 K": 53}, "c": {"300 K": 152, "600 K": 148, "900 K": 146}}, "undoped_conductivity_over_relaxation_time_1e18_per_ohm_m_s": {"300 K": 0.26, "600 K": 2.2, "900 K": 5.6}, "undoped_conductivity_over_relaxation_time_by_axis_1e18_per_ohm_m_s": {"a": {"300 K": 0.5, "600 K": 4.3, "900 K": 11}, "b": {"300 K": 0.2, "600 K": 1.5, "900 K": 3.3}, "c": {"300 K": 0.08, "600 K": 0.79, "900 K": 2.4}}, "undoped_carriers_of_each_sign_per_cm3": {"300 K": 3e+18, "600 K": 3.6e+19, "900 K": 1.3e+20}, "fermi_level_below_the_valence_band_top_eV": {"300 K": [-0.05, -0.02, 0.07, 0.22], "600 K": [-0.04, -0.04, 0.02, 0.19], "900 K": [-0.04, -0.04, -0.01, 0.15]}, "conductivity_mass_in_electron_masses": {"300 K": [1.0, 1.0, 1.1, 1.4], "600 K": [1.3, 1.3, 1.3, 1.7], "900 K": [1.7, 1.7, 1.7, 2.0]}, "seebeck_mass_in_electron_masses": {"300 K": [1.0, 1.0, 1.1, 2.9], "600 K": [1.5, 1.5, 1.6, 2.3], "900 K": [1.8, 1.8, 1.8, 2.0]}, "highest_power_factor_over_relaxation_time_1e10_W_per_m_K2_s": {"300 K": 14, "600 K": 23, "900 K": 25}, "doping_at_that_power_factor_per_cm3": {"300 K": 9e+20, "600 K": 8e+20, "900 K": 1e+21}, "seebeck_coefficient_at_that_power_factor_microvolt_per_K": {"300 K": 86, "600 K": 130, "900 K": 133}, "with_a_coefficient_of_at_least_100_microvolt_per_K": {"highest_power_factor_over_relaxation_time_1e10_W_per_m_K2_s": {"300 K": 5.2}, "doping_at_that_power_factor_per_cm3": {"300 K": 2e+20}, "seebeck_coefficient_at_that_power_factor_microvolt_per_K": {"300 K": 100}}, "gap_of_these_bands_eV": 0.12}, "structure": {"cell": {"a": 7.759, "b": 10.566, "c": 7.603}, "sites": [["Bi", "4a", 0.0443, 0, 0], ["Bi", "8c", 0.231, 0.2663, 0.7655], ["Sc", "4a", 0.5089, 0, 0], ["O", "4b", 0, 0.148, 0.25], ["O", "4b", 0, 0.5857, 0.25], ["O", "4b", 0, 0.8496, 0.25], ["O", "8c", 0.1937, 0.3584, 0.0417], ["O", "8c", 0.2146, 0.386, 0.445]], "relaxed_in": "r²SCAN", "starting_structure": "a calculated one from the Alexandria database"}, "ground_state": {"method": "r²SCAN", "program": "dft", "energy_above_hull_meV_per_atom": 91, "magnetic_order": "none"}, "notes_on_the_results": {"notes": ["The bands are r²SCAN's, corrected by a fit to HSE06's own levels at 38 k-points. Near the edges the fit misses a point that is left out of it by about 4 meV, on average.", "The bands have a gap of 0.12 eV, against an overlap of 0.07 eV in r²SCAN with spin–orbit coupling. A narrow gap or an overlap can change much with the method, and these results with it.", "Within 0.3 eV of their top, the valence bands have maxima at Γ (one valley) and at the zone-boundary point k = (0.5, 0.5, 0) (2 valleys, 0.18 eV lower). Here k is in the reciprocal axes of the conventional cell. Valleys with a barrier of under 15 meV between them count as one.", "If the real crystal has a gap, even HSE06 may leave it too narrow or closed, since the structure was relaxed without one, which can move the bonds that set it.", "The undoped crystal's own electrons and holes change the coefficient by 10 μV/K or more up to 10¹⁹ per cm³ at 300 K, up to 10²⁰ at 600 K and up to 10²¹ at 900 K, and the second set's often at heavier doping and lower temperature too. Those values, of which some even have their sign reversed, hang on the gap, and on giving electrons and holes the same relaxation time.", "The highest power factor is sought among the dopings of 10¹⁷ to 10²¹ per cm³ that give the coefficient the carriers' own sign, and leave the Fermi level within 0.5 eV of the gap. At 900 K it is still rising at one of those limits. At 300 K its coefficient is under 100 μV/K in size, so the carriers' own conduction of heat would leave a poor thermoelectric.", "The remaining notes are on the crystal's structure and ground state.", "The ground state's bands, in r²SCAN, touch or overlap only slightly, and that functional can close a real gap."]}, "run_times": {"this_property": ["r²SCAN+SOC single point with band energies, 11 runs (22 atoms, 192 k-points): from 52 s (bands at 8 k-points) to 1.8 min (bands at 71 k-points) on 16 vCPUs (AMD EPYC), summing to 16 min.", "Gaussian-process model of a hybrid's correction to the bands, 3 runs: 2 to 3 s each on 4 vCPUs (AMD EPYC), summing to 7 s.", "HSE06+SOC single point with band energies, 5 runs (22 atoms, 3×3×3 k-mesh, bands at 6 k-points, light settings): 1.8 to 3.0 min each on 32 vCPUs (AMD EPYC), summing to 13 min.", "BoltzTraP2, band interpolation and Boltzmann transport (22 atoms, 8 bands, 318 irreducible k-points): 3 s on 4 vCPUs (AMD EPYC).", "BoltzTraP2, band interpolation and search for valleys (22 atoms, 8 bands, 318 irreducible k-points): 3 s on 4 vCPUs (AMD EPYC).", "Together these used 11 vCPU-hours."]}}